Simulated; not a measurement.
{"formula": "CoSi", "space_group": "Pnma", "property": "magnetic ground state among collinear orders", "method": {"name": "r²SCAN", "program": "dft", "known_error": "On insulators without a U in our tests, it told rightly whether a magnet has a net moment or is an antiferromagnet in 124 of 135, missed measured ordered moments by 0.4 μB on average, and gave an order to 9 of 22 that really have none. Its competing phases and elements may have used any of our builds. Put on one zero, their energies agreed within 0.13 meV per atom in nine of ten, but about one magnetic run in fifty ended in another state."}, "notes": ["The moments are spins alone, and a site's is that within a sphere whose radius is about 0.4 of its atom's shortest bond.", "r²SCAN puts the magnetic metals Cr, Fe and Co too low in energy beside many of their compounds, so one that has been made can seem unstable, most of all where that element is among its competing phases."], "caution": "Some of these results are doubtful; see the notes after them.", "values": {"magnetic_order": "antiferromagnetic", "kind_of_order_is_decided_in_this_method": true, "net_moment_μB_per_formula_unit": 0.0, "site_moments_μB": {"Co": [0.71, -0.71]}, "list_of_orders": [{"order": "the ground state's order (spins opposed in all of the Co–Co pairs at 2.74 Å and all at 3.89 Å)", "energy_meV_per_magnetic_atom": -26}, {"order": "spins opposed in half of the Co–Co pairs at 2.74 Å and all at 3.89 Å", "energy_meV_per_magnetic_atom": -19.9}, {"order": "spins opposed in half of the Co–Co pairs at 2.74 Å and half at 3.89 Å", "energy_meV_per_magnetic_atom": -10.0}, {"order": "spins opposed in 3/4 of the Co–Co pairs at 2.74 Å and none at 3.89 Å (0.5 μB on Co)", "energy_meV_per_magnetic_atom": -8.9}, {"order": "parallel spins (0.5 μB on Co)", "energy_meV_per_magnetic_atom": 0}]}, "structure": {"cell": {"a": 5.272, "b": 2.928, "c": 5.953}, "sites": [["Co", "4c", 0.0032, 0.25, 0.198], ["Si", "4c", 0.1874, 0.25, 0.5607]], "relaxed_in": "r²SCAN", "starting_structure": "a calculated one from the Alexandria database"}, "ground_state": {"method": "r²SCAN", "program": "dft", "energy_above_hull_meV_per_atom": 53}, "notes_on_the_results": {"notes": ["By their coarse meshes of k-points, the list's energies can be several meV off.", "The crystal lies 53 meV per atom above another structure of this formula, a measured one (COD 1010036) in space group P2_13.", "Spins are opposed in all of the Co–Co pairs at 2.71 Å and in all at 2.78 Å. The spins form alternating (101) layers, 1.6 to 2.4 Å apart.", "This is the lowest state found from 14 collinear starts. The list's distances and energies, per Co, are from rougher runs with fewer k-points, on the structure relaxed from parallel spins. With the two compared states relaxed and with the full k-points, this state lies 31 meV per Co below parallel spins. The list leaves out further states, from +2.5 up.", "Calculated moments can open a gap as narrow as this crystal's in one that is really a metal, as r²SCAN's do in TaSe₂, though a real gap may also be wider."]}}